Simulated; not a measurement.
{"formula": "Sr2Zn3Al5", "space_group": "P-4m2", "property": "relaxed structure and formation energy", "method": {"name": "r²SCAN", "program": "dft", "known_error": "On alloys and other crystals with few anions or none in our tests, it missed measured formation enthalpies by 0.05 eV per atom and volumes by 1.5% on average. Its competing phases and elements may have used any of our builds. Put on one zero, their energies agreed within 0.13 meV per atom in nine of ten, but about one magnetic run in fifty ended in another state."}, "notes": ["A learned potential took the relaxation's first steps, and DFT finished it. No distortion of lower symmetry was looked for, except any that an order of spins or orbitals brings, so the crystal may be unstable against one.", "The hull is built from a list of measured and predicted phases of these elements, in the same method. Most of those were relaxed by a learned potential and then loosely by DFT, which in a few left the potential's cell as it was.", "The states at the Fermi level are averaged over about 0.1 eV.", "A label such as Zn1 counts that element's sites, in the structure's order.", "The formation energy is relative to fcc Sr (ferromagnetic in r²SCAN, unlike the real metal; the moments lower that metal by about 8 meV per Sr atom), hcp Zn and fcc Al."], "structure": {"cell": {"a": 4.316, "c": 11.285}, "sites": [["Sr", "2g", 0, 0.5, 0.2436], ["Zn", "1a", 0, 0, 0], ["Zn", "2g", 0, 0.5, 0.8709], ["Al", "1b", 0.5, 0.5, 0], ["Al", "1c", 0.5, 0.5, 0.5], ["Al", "1d", 0, 0, 0.5], ["Al", "2g", 0, 0.5, 0.6425]], "relaxed_in": "r²SCAN", "before_relaxation": {"source": "a calculated one from the Alexandria database", "space_group": "P-4m2", "cell": {"a": 4.372, "c": 11.196}, "sites": [["Sr", "2g", 0, 0.5, 0.246], ["Zn", "1a", 0, 0, 0], ["Zn", "2g", 0, 0.5, 0.8717], ["Al", "1b", 0.5, 0.5, 0], ["Al", "1c", 0.5, 0.5, 0.5], ["Al", "1d", 0, 0, 0.5], ["Al", "2g", 0, 0.5, 0.6413]]}}, "values": {"formation_energy_eV_per_atom": -0.281, "energy_above_hull_meV_per_atom": 42, "cohesive_energy_eV_per_atom": 2.88, "band_gap_eV": 0.0, "states_at_fermi_level_per_eV_per_atom": 0.33, "unenhanced_sommerfeld_coefficient_mJ_per_K2_per_mol_of_atoms": 0.78, "density_g_per_cm3": 4.0, "volume_Å3_per_atom": 21.03, "magnetic_order": "none", "dimensions_of_bonding": 3, "is_polar": false, "nearest_neighbours_Å": {"Zn–Al": 2.58, "Zn–Zn": 2.6, "Al–Al": 2.69, "Sr–Al": 3.31}, "neighbours": {"Sr": "10 Al (4 at 3.31, 2 at 3.49 and 4 at 3.61 Å) and 6 Zn (4 at 3.31 and 2 at 3.49 Å)", "Zn1": "4 Zn at 2.60 Å, 4 Al at 3.05 Å and 4 Sr at 3.49 Å [distorted cuboctahedron]", "Zn2": "3 Al (1 at 2.58 and 2 at 2.60 Å), 2 Zn at 2.60 Å and 4 Sr at 3.31 Å", "Al1": "8 Zn (4 at 2.60 and 4 at 3.05 Å) and 4 Sr at 3.49 Å [distorted cuboctahedron]", "Al2 and Al3": "8 Al (4 at 2.69 and 4 at 3.05 Å) and 4 Sr at 3.61 Å [distorted cuboctahedron]", "Al4": "1 Zn at 2.58 Å, 4 Al at 2.69 Å and 4 Sr at 3.31 Å"}, "lowest_mixture_of_other_formulas": [{"formula": "SrZnAl3", "space_group": "I4mm", "share_of_atoms": 0.5, "formation_energy_eV_per_atom": -0.316, "structure_is_by_analogy": true}, {"formula": "SrZn2Al2", "space_group": "I4/mmm", "share_of_atoms": 0.5, "formation_energy_eV_per_atom": -0.329, "structure_is_by_analogy": true}], "energy_above_that_mixture_meV_per_atom": 42}, "notes_on_the_results": {"notes": ["Another structure of this formula, one from Alexandria in space group Ibam, lies 24 meV per atom below the crystal. That structure has a formation energy of −0.305 eV per atom and 20.9 Å³ per atom, and is listed with 20 atoms in its primitive cell. On its own mesh of k-points, that structure's gap is zero in r²SCAN.", "No lower state came from starting with parallel spins."]}, "run_times": {"relaxation_and_ground_state": ["The learned potential PET-MAD, first guess at the structure, which DFT may not use (10 atoms): 11 s on 4 vCPUs (AMD EPYC).", "r²SCAN single point, 5 runs (10 atoms): from 9 s (144 k-points, light settings) to 16 s (144 k-points, spin-polarised, light settings) on 4 vCPUs (Intel Xeon), summing to 67 s.", "r²SCAN relaxation (10 atoms, 196 k-points, 5 steps): 9 s on 16 vCPUs (Intel Xeon).", "r²SCAN single point with band energies (10 atoms, 256 k-points, bands at 121 k-points): 9 s on 16 vCPUs (Intel Xeon).", "Together these used 10 vCPU-minutes."]}}